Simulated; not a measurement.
{"formula": "Zr3VFe8", "space_group": "R3m", "property": "magnetocrystalline anisotropy and orbital moments", "method": {"name": "r²SCAN with spin–orbit coupling, in the projected form, by second variation, summed by tetrahedra, without the spins' canting", "program": "dft", "known_error": "On 20 ferromagnetic metals in our tests, given their measured structures and orders, it had the measured easy direction for 16 and the anisotropy constant within a factor of two for 10, but another order can reverse its sign. r²SCAN has no unique form for spins that can tilt. On 60 random magnets with small cells, in the DFT code but with smearing, older PAW data and coarser k-meshes, the spin–orbit part in its multicollinear form, which we trust less, differed from the projected form's by a median of 21%, and had the other sign for 6."}, "notes": ["In the calculated order, spins are parallel out to 2.50 Å, and opposed in all of the Fe3–V pairs at 2.87 Å and in all of the Fe4–V pairs at 2.90 Å. An element's sites are numbered as they come in the structure. The real crystal's pattern can be another.", "The anisotropy field is 2K/M, the magnetic hardness is √(K/μ₀M²), and the bound on the energy product is for a coercivity as large as that field.", "The anisotropy is for 0 K, and includes the dipolar energy. We haven't tested the orbital moments against measurements.", "The remaining notes are on the crystal's structure and ground state.", "r²SCAN puts the magnetic metals Cr, Fe and Co too low in energy beside many of their compounds, so one that has been made can seem unstable, most of all where that element is among its competing phases.", "r²SCAN can give a metal moments that are too large, or that the real one lacks, and can choose the wrong order."], "values": {"anisotropy_constant_MJ_per_m3": 0.52, "anisotropy_energy_meV_per_magnetic_atom": 0.063, "easy_axis": "c", "direction_is_clear_of_the_k_point_error": true, "anisotropy_field_T": 1.5, "magnetic_hardness_parameter": 0.92, "bound_on_the_energy_product_kJ_per_m3": 156, "spin_magnetisation_T": 0.89, "orbital_moments_μB": {"spins along c": {"Zr1": -0.022, "Zr2": -0.016, "Zr3": -0.018, "V": -0.063, "Fe1": 0.06, "Fe2": 0.046, "Fe3": 0.048, "Fe4": 0.05}, "spins along a": {"Zr1": -0.019, "Zr2": -0.018, "Zr3": -0.017, "V": -0.053, "Fe1": 0.053, "Fe2": 0.045, "Fe3": 0.047, "Fe4": 0.05}}}, "structure": {"cell": {"a": 4.963, "c": 24.284}, "sites": [["Zr", "3a", 0, 0, 0], ["Zr", "3a", 0, 0, 0.1268], ["Zr", "3a", 0, 0, 0.505], ["V", "3a", 0, 0, 0.6282], ["Fe", "3a", 0, 0, 0.3146], ["Fe", "3a", 0, 0, 0.8152], ["Fe", "9b", 0.1666, 0.8334, 0.3973], ["Fe", "9b", 0.1673, 0.8327, 0.8994]], "relaxed_in": "r²SCAN", "starting_structure": "a calculated one, made by putting other elements into a structure from the Materials Project or the Crystallography Open Database and relaxing it with the learned potential PET-OMat"}, "ground_state": {"method": "r²SCAN", "program": "dft", "energy_above_hull_meV_per_atom": 45, "magnetic_order": "ferrimagnetic"}, "notes_on_the_results": {"notes": ["Spin–orbit coupling is added to the collinear state by second variation. In r²SCAN the spin moments within atomic spheres are Zr1 −0.56, Zr2 −0.66, Zr3 −0.63, V −2.43, Fe1 2.46, Fe2 2.51, Fe3 2.50, Fe4 2.51 μB. The magnetic atoms are taken to be those of V, Fe1, Fe2, Fe3 and Fe4.", "The easy axis is c. Spins at right angles to it, along a, cost 0.063 meV per magnetic atom more, so K = 0.52 MJ/m³, to within about 0.12 from the k-points and how they are summed.", "In meV per magnetic atom, the energy along a less that along c is made of +0.0335 from spin–orbit coupling in second variation with smearing, +0.0297 from removing the smearing and −0.0006 from the dipolar fields between the atoms (without a sample's shape). Half the change in each element's spin–orbit energy is Zr +0.0061, V +0.0049, Fe +0.0220. That splits what two elements cause together equally between them, and would add up to the first part if second order were exact. The shares leave out what removing the smearing adds, so they are at best a rough guide to which element causes the anisotropy.", "Orbital moments are means over a site's atoms, projected on orthogonalised (Löwdin) atomic orbitals, in second variation, and positive where parallel to the atom's spin.", "The dipolar part is summed over the spin density of the run without spin–orbit coupling. It leaves out each atom's field on itself, taking an atom to be all the points that lie nearest to it.", "In its projected form, r²SCAN sees the spin density only along the direction that is being tested, so a tilt of the spins away from that direction has no exchange field. Symmetry lets the spins cant when they lie along some of these directions. The projected form leaves out the energy of that canting, which can exceed the whole anisotropy, and reverse its sign.", "The finest k-mesh has 6,912 points. The directions' energies are summed on it by tetrahedra, which have no smearing but converge more slowly with the k-mesh. The density, the spin and orbital moments and the elements' shares have a Gaussian smearing of 0.1 eV. The PAW data and the cutoff, of 561 eV, are the defaults of the DFT code."]}, "run_times": {"this_property": ["r²SCAN single point (12 atoms, 256 k-points, spin-polarised): 65 s on 8 vCPUs (Intel Xeon).", "NumPy and SciPy, dipolar sum over the spin density: 9 s on 8 vCPUs (Intel Xeon).", "r²SCAN single point with force-theorem magnetic anisotropy, continued from the converged state, 2 runs (12 atoms, 256 k-points, spin-polarised): 10 min (2,048-point k-mesh for the non-self-consistent bands) and 21 min (6,912-point k-mesh for the non-self-consistent bands) on 8 vCPUs (Intel Xeon).", "Together these used 4.3 vCPU-hours."]}}